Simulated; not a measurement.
{"formula": "Ca2In5Ga", "space_group": "I4/mmm", "property": "optical response and colour of a metal", "method": {"name": "r²SCAN", "program": "dft", "known_error": "In our tests on 21 metals, its reflectance near 633 nm missed the measured one by 4 percentage points in the median, but by 19 to 28 in copper, TiN and AuAl₂, and in an earlier test by 38 in VN."}, "notes": ["The spectrum is that of independent particles, without local fields or spin–orbit coupling. The free electrons' damping isn't calculated, but taken as 0.1 eV. The transitions between bands are smeared by 0.1 eV, and their lifetimes, which would smooth peaks and dips, are left out.", "A reflectance is a flat surface's at normal incidence, and the colour is that of its mirror reflection in daylight. They and ε are means over polarisations. The film is free-standing and has that mean ε, and the sunlight is AM1.5G. The sphere is far smaller than the wavelength, and a value for a range is a mean over photon energy.", "The lowest plasmon is taken as the first energy at which ε₁ rises through zero with an ε₂ under 2, or under 5 if that zero is sharp. The strongest peak of energy loss can lie far higher. Over 8 eV ε₁ often grazes zero, so the plasmon can be many eV wide, and another zero could have counted. Its energy hasn't been tested against measurement."], "structure": {"cell": {"a": 6.518, "c": 9.34}, "sites": [["Ca", "4c", 0, 0.5, 0], ["In", "2a", 0, 0, 0], ["In", "8f", 0.25, 0.25, 0.25], ["Ga", "2b", 0, 0, 0.5]], "relaxed_in": "r²SCAN", "starting_structure": "a calculated one from the Alexandria database"}, "values": {"unscreened_plasma_energy_of_free_electrons_eV": 7.22, "least_unscreened_plasma_energy_over_polarisations_eV": 7.16, "polarisation_of_plasmon_and_onset": "none, as they are those of the mean ε", "lowest_plasmon_eV": 11.73, "interband_onset_eV": null, "reflectance_percent": {"450 nm": 83, "550 nm": 83, "633 nm": 84, "650 nm": 84}, "permittivity_at_633_nm": {"ε1": -27, "ε2": 16}, "interband_ε2": {"0.5 eV": 65, "0.75 eV": 45, "1 eV": 64, "1.25 eV": 44, "1.5 eV": 31, "2 eV": 14, "3 eV": 4.3, "5 eV": 4.9}, "plasmonic_quality_−ε1/ε2_at_633_nm": 1.8, "colour_CIELAB": {"L*": 93, "a*": 0, "b*": 1, "C*": 1}, "sunlight_absorbed_by_an_opaque_piece_percent": 17, "daylight_through_a_10_nm_film_percent": 22, "width_of_hyperbolic_range_eV": 0.0, "absorption_of_a_small_sphere_in_water_um2_per_um3": {"400 to 700 nm": 9.5, "700 to 1350 nm": 1.8}, "mean_interband_ε2_from_800_to_2500_nm": 48}, "ground_state": {"method": "r²SCAN", "program": "dft", "energy_above_hull_meV_per_atom": 75, "magnetic_order": "none"}, "notes_on_the_results": {"notes": ["The free electrons' plasma energy is 7.22 eV (7.2 across c and 7.3 along c). With the transitions between bands, the lowest plasmon lies at 11.73 eV, where the mean ε₁ rises through zero and ε₂, with the free electrons' part, is 0.12.", "Up to 8 eV, the mean ε₂ of the transitions between bands has local peaks of 64 at 1.0 eV and 5.2 at 5.2 eV. It is already over 1 at 0.3 eV, the lowest energy that is looked at, so no onset is given. A clear window, in which it stays under 1 just above the plasmon, is looked for only where the plasmon lies under 5 eV.", "The absorption of a small sphere of it in water has no strong, clear peak between 0.5 and 5 eV, but rises to 105 μm² per μm³ by 5 eV. The sphere's plasmon needs ε₁ near −3.5 and a small ε₂.", "The remaining notes are on the crystal's structure and ground state.", "The crystal's relaxation began in space group I4mm with 8 atoms in the primitive cell, and ended within 0.03 Å of the higher symmetry of space group I4/mmm."]}, "run_times": {"this_property": ["r²SCAN single point with independent-particle optics (8 atoms, 7×7×7 k-mesh, 117 bands, k·p interpolation between the k-points): 1.9 min on 4 vCPUs (AMD EPYC)."]}}